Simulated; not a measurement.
{"formula": "RhSnSbO6", "space_group": "P4_2nm", "property": "orbital make-up of the electronic states", "method": {"name": "r²SCAN, with Löwdin's projections of the states", "program": "our DFT code", "known_error": "In our tests on 61 crystals, our DFT code and VASP agreed within 0.05 eV on a centre and 1 point on a share nine times in ten, but another choice of orbitals often changes a share by 10 to 60% of itself, and typically moves a centre by 0.1 eV, or by 0.3 for an early metal's d and 0.7 for a metal's p."}, "notes": ["Our DFT code projects the states on free atoms' orbitals, made orthogonal by Löwdin's method, and our own script averages over energy, so counts and shares are approximate.", "A shell's centre is the mean energy of the middle 80% of its filled states, over all its element's atoms, and its marks are the means around their 10% and 90% points. Its count includes its share of the bonds, so a formally empty shell has one too.", "What a shell has below the lowest energy that is counted, as in the 2s bands of N, O and F, is left out, so its count can be short.", "Energies are from the valence-band top, and states are counted down to −12 eV, or −17 for Sn 5s and Sb 5s. A shell may have gaps between its marks, so its centre is a mean and needn't be a level. Weight in a distant band can pull a mark far out, and the centre too.", "The shares of the highest filled and the lowest empty state are means over any states that are degenerate with them. Those within 0.3 eV can differ, since a flatter band nearby can outweigh that state.", "The rest of the states lies in shells that aren't named, such as most elements' outer s, or in no orbital, as between the atoms. Most metals' empty p shells aren't projected on, so their neighbours' counts and shares take in part of that weight.", "These states are calculated without spin–orbit coupling, which would split Sb 5p and Sn 5p.", "The remaining notes are on the crystal's structure and ground state.", "In our tests on compounds of Rh, Ir, Pd, Pt or Au with oxygen or a halogen, the gap in r²SCAN was typically 30 to 50% narrower than HSE06's, which may itself be too wide."], "structure": {"cell": {"a": 4.673, "c": 9.451}, "sites": [["Rh", "2a", 0, 0, 0], ["Sn", "2a", 0, 0, 0.3331], ["Sb", "2a", 0, 0, 0.6657], ["O", "4c", 0.1891, 0.1891, 0.8299], ["O", "4c", 0.193, 0.193, 0.5037], ["O", "4c", 0.1972, 0.1972, 0.1659]], "relaxed_in": "r²SCAN", "starting_structure": "a calculated one from the Alexandria database"}, "values": {"filled_shells": {"Rh 4d": {"electrons_per_atom": 7.2, "centre_eV": -2.21, "lower_mark_eV": -6.2, "upper_mark_eV": -0.2}, "Sn 5s": {"electrons_per_atom": 0.6, "centre_eV": -8.04, "lower_mark_eV": -10.0, "upper_mark_eV": -4.1}, "Sn 5p": {"electrons_per_atom": 0.9, "centre_eV": -5.68, "lower_mark_eV": -7.5, "upper_mark_eV": -3.1}, "Sb 5s": {"electrons_per_atom": 0.7, "centre_eV": -9.59, "lower_mark_eV": -10.3, "upper_mark_eV": -5.2}, "Sb 5p": {"electrons_per_atom": 1.1, "centre_eV": -6.24, "lower_mark_eV": -7.7, "upper_mark_eV": -3.5}, "O 2p": {"electrons_per_atom": 5.0, "centre_eV": -4.23, "lower_mark_eV": -7.5, "upper_mark_eV": -2.0}}, "shares_within_0.3_eV_of_the_valence_band_top_percent": {"Rh 4d": 63, "O 2p": 34, "the rest": 1}, "shares_within_0.3_eV_of_the_conduction_band_bottom_percent": {"Rh 4d": 40, "O 2p": 19, "Sb 5s": 14, "Sn 5s": 6, "Sn 5p": 2, "Sb 5p": 1, "the rest": 19}, "shares_of_the_highest_filled_state_percent": {"Rh 4d": 59, "O 2p": 41, "the rest": 1}, "shares_of_the_lowest_empty_state_percent": {"Sb 5s": 24, "Sn 5s": 20, "O 2p": 17, "Rh 4d": 1, "the rest": 39}}, "ground_state": {"method": "r²SCAN", "program": "our DFT code", "energy_above_hull_meV_per_atom": 2, "magnetic_order": "none"}, "run_times": {"this_property": ["Our DFT code, r²SCAN single point with density of states (18 atoms, 108 k-points, 864-point k-mesh for the density of states): 34 s on 16 vCPUs (AMD EPYC)."]}}